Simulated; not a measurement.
{"material": "amorphous SiO₂/largely crystalline HfO₂ with an oxide layer of 50% In and 50% Th", "family": "dipole layers between amorphous silica and largely crystalline hafnia", "design": {"dopant": "Th", "codopant": "In", "share": 50}, "added_cations_1e14_per_cm2": {"In": 3.63, "Th": 3.63}, "method": "Learned potentials made this structure. NEP89 quenched the two films, and PET-MAD relaxed them, and then, with every mass set to 25 u, melted the middle of the stack at 5000 K, held it at 3200 K for 4.5 ps, cooled it to 1400 K in 9 ps and then to 100 K, and relaxed it. r²SCAN at 500 eV (PAW, Γ point, dipole correction) then relaxed it for up to 12 steps, towards 0.12 eV/Å. Atoms tagged 0 stayed where the potentials put them, and those tagged 2 moved as one body. The undoped stacks' and crystalline oxides' values were calculated beforehand in the DFT code, with the same PAW files. A threshold shift is the vacuum step of a blank, which is the same stack with a layer of HfO₂, less this stack's.", "check_against_measurements": "This method missed its check: for six elements, differences between mean shifts were 0.32 V off, where 0.25 was allowed and predicting no change gives 0.44. That supports a large change's direction, and not its size. The other quantities are unchecked. No measured shift was compared for In. No measured shift was compared for Th.", "limits": "There is no silicon channel, gate metal or fixed charge, and the layer was put at the interface by hand. The potentials have no explicit long-range electrostatics. PET-MAD's energies favour large dipoles more than r²SCAN's do, so it probably exaggerates differences between layers. The slab's free faces can set its gap. The melt's height is fixed by an assumed volume for each oxide, which the added thickness mostly repeats.", "note": "This is one small glass. Its step scatters from glass to glass by 0.6 to 1.2 V, depending on the layer, so only the mean of many is a prediction. A state's shares are as the DFT code divides it among the atoms, and another division would give other shares.", "zero_of_the_shifts": "The blank only adds HfO₂ to HfO₂, which should shift nothing, yet its vacuum step lies 0.26 ± 0.05 V from that of the stack with no layer, for an unknown cause. So the zero of these shifts is unsure by about that much, and those from the blank were mostly more negative than the measured ones. This layer's mean shift is negative from the blank and positive from the stack with no layer, so the calculation doesn't show which way it moves a threshold.", "threshold_shift_of_all_cells_V": {"mean": -0.2, "standard_error": 0.065, "cells": 126, "mean_from_the_stack_with_no_layer": 0.063}, "r2SCAN": {"vacuum_step_hafnia_less_silica_eV": -0.932, "slab_gap_eV": 3.655, "highest_filled_state_shares": {"O": 0.94, "Si": 0.0, "Hf": 0.02, "In": 0.02, "Th": 0.03}, "lowest_empty_state_shares": {"O": 0.58, "Si": 0.04, "Hf": 0.03, "In": 0.31, "Th": 0.04}, "threshold_shift_V": -0.239, "largest_force_left_eV_per_angstrom": 1.278, "dopants": {"In": {"effective_coordination_number": 5.25, "oxygen_bond_angstrom": 2.151, "share_of_its_oxygens_on_Si": 0.22, "share_of_its_oxygens_on_Hf": 0.61}, "Th": {"effective_coordination_number": 5.4, "oxygen_bond_angstrom": 2.334, "share_of_its_oxygens_on_Si": 0.22, "share_of_its_oxygens_on_Hf": 0.61}}, "Si_O_Si_bridges": 45, "oxygens_on_one_Si": 6, "O_O_bonds": 0}, "structure_from_the_learned_potentials": {"cell_angstrom": [10.5, 10.5, 29.0], "elements": "O O O O O Si Si O O O O O O O Si O O Si O O O Si Si Si Si O O Si O O O Si O Si O O O O O O O Si O O O Si O Si O O Si Si O O Si O Si O O Si Si O O O Si O Si O O Si O Si Hf Hf Hf Hf Hf O O O O Hf O O Hf O Hf Hf Hf O O O O Hf O Hf O O O O O O O O O O O O O O O Hf Hf O Hf O Hf O O O Hf O Hf O O O O Hf O Hf O Hf Hf Hf O O O O O O O O O Hf O O O In In Th O Th O O O O O O O Th Th O In In O O", "tags": "1110111100111110000111101000101100000110110110000100000100101100011000012121212121222121221112221112222122112112122122121111221111112122122122111111111111111111111111", "positions_angstrom": [[2.663, 5.723, 12.231], [2.04, 7.593, 10.303], [2.103, 4.556, 9.869], [6.349, 4.383, 5.555], [6.93, 8.978, 9.054], [3.958, 6.57, 12.717], [2.274, 4.365, 11.481], [5.158, 6.36, 11.614], [3.03, 7.819, 5.908], [0.044, 4.913, 8.286], [0.094, 0.24, 9.812], [5.543, 2.898, 14.892], [7.904, 10.205, 11.171], [7.46, 7.569, 11.252], [2.362, 8.683, 11.526], [4.617, 9.996, 6.076], [5.6, 1.878, 5.562], [1.66, 4.864, 8.342], [2.139, 3.711, 7.31], [6.931, 6.59, 16.352], [4.366, 6.193, 14.211], [0.491, 2.521, 13.145], [2.466, 8.732, 9.177], [7.954, 4.515, 5.82], [6.519, 6.335, 10.741], [3.749, 8.804, 8.257], [10.024, 2.492, 7.241], [2.183, 3.877, 5.689], [6.414, 2.798, 9.806], [4.959, 3.397, 7.635], [3.384, 8.123, 12.629], [7.658, 3.444, 10.62], [3.728, 3.622, 5.259], [8.817, 10.15, 5.956], [9.662, 0.844, 5.224], [1.021, 2.878, 5.094], [1.15, 9.013, 8.254], [7.66, 2.671, 12.045], [6.309, 6.495, 9.131], [2.187, 6.271, 7.747], [9.895, 3.021, 14.266], [3.578, 1.81, 11.244], [5.723, 0.973, 8.034], [9.379, 8.515, 9.696], [2.978, 9.729, 10.399], [6.803, 7.678, 8.107], [1.872, 5.429, 5.28], [10.202, 9.527, 8.738], [5.679, 7.827, 6.938], [3.514, 3.353, 11.779], [5.149, 3.364, 6.007], [10.038, 2.383, 5.613], [9.385, 9.998, 7.457], [8.171, 4.303, 7.435], [5.798, 0.552, 6.452], [4.01, 1.888, 9.692], [9.48, 3.697, 8.183], [8.848, 3.365, 5.074], [0.939, 3.778, 12.214], [4.233, 8.568, 6.742], [7.92, 8.856, 10.355], [8.989, 3.266, 9.68], [7.244, 10.468, 6.072], [8.555, 5.945, 5.303], [9.135, 7.288, 6.022], [7.376, 4.993, 10.958], [5.269, 2.308, 8.79], [8.223, 7.359, 7.381], [0.26, 7.228, 6.2], [1.817, 6.752, 6.236], [8.934, 8.699, 5.221], [0.699, 0.431, 11.304], [0.983, 1.409, 23.49], [5.178, 4.841, 19.768], [3.577, 3.159, 22.405], [10.319, 8.262, 19.782], [8.826, 6.659, 22.382], [3.822, 3.112, 20.163], [2.461, 4.908, 22.11], [6.287, 6.618, 19.726], [7.706, 4.91, 22.098], [2.704, 3.054, 18.279], [4.948, 3.163, 23.879], [7.39, 10.153, 23.915], [6.242, 1.407, 23.502], [1.462, 8.746, 18.73], [3.578, 6.661, 22.403], [7.804, 3.108, 18.361], [8.824, 10.159, 22.381], [2.135, 3.156, 23.926], [1.101, 3.506, 19.61], [3.868, 10.144, 20.135], [6.604, 8.62, 18.121], [6.243, 4.909, 23.499], [10.192, 3.158, 23.857], [0.987, 4.906, 23.492], [9.487, 10.181, 20.176], [6.38, 3.163, 20.009], [1.067, 6.546, 19.969], [4.988, 1.415, 21.92], [4.988, 8.409, 21.918], [7.391, 6.659, 23.913], [2.133, 6.659, 23.919], [3.44, 3.375, 16.351], [7.707, 8.408, 22.094], [10.235, 1.412, 21.9], [6.412, 4.622, 17.986], [9.063, 3.232, 20.191], [10.235, 8.413, 21.902], [3.705, 5.005, 18.336], [9.401, 1.515, 18.264], [6.244, 8.406, 23.497], [7.61, 6.782, 18.188], [7.391, 3.16, 23.915], [0.987, 8.41, 23.49], [3.829, 6.705, 20.296], [3.576, 10.162, 22.402], [4.947, 10.162, 23.874], [8.606, 10.282, 16.429], [2.132, 10.159, 23.923], [6.887, 9.988, 15.427], [3.919, 8.332, 18.147], [5.325, 1.398, 19.761], [9.009, 6.647, 20.294], [10.194, 6.66, 23.856], [4.947, 6.66, 23.878], [4.026, 1.434, 18.099], [5.281, 8.494, 19.744], [9.668, 6.369, 14.845], [2.576, 6.837, 18.64], [1.411, 5.931, 17.277], [10.272, 5.005, 19.833], [8.824, 3.16, 22.382], [0.032, 1.669, 19.868], [2.459, 1.411, 22.107], [10.235, 4.907, 21.904], [2.009, 0.267, 16.42], [2.462, 8.412, 22.109], [4.985, 4.914, 21.919], [1.663, 1.08, 19.007], [10.191, 10.165, 23.856], [7.706, 1.408, 22.104], [2.031, 1.364, 11.31], [2.854, 10.154, 18.173], [9.119, 5.083, 18.136], [1.604, 1.88, 14.15], [6.957, 4.966, 14.178], [7.757, 6.819, 14.379], [7.665, 3.044, 14.286], [10.381, 1.268, 16.124], [5.001, 10.408, 15.799], [5.231, 4.918, 15.844], [8.486, 3.109, 16.363], [0.942, 2.971, 16.989], [1.056, 9.498, 12.058], [10.262, 1.316, 12.298], [6.751, 1.416, 18.188], [4.583, 1.037, 12.277], [6.99, 8.628, 14.092], [10.394, 4.884, 16.1], [3.751, 1.53, 15.113], [7.334, 0.933, 14.149], [6.642, 0.828, 12.19], [7.989, 10.171, 18.546], [6.434, 10.189, 20.136], [9.143, 8.151, 18.213]]}, "structure_after_r2SCAN": {"cell_angstrom": [10.5, 10.5, 29.0], "elements": "O O O O O Si Si O O O O O O O Si O O Si O O O Si Si Si Si O O Si O O O Si O Si O O O O O O O Si O O O Si O Si O O Si Si O O Si O Si O O Si Si O O O Si O Si O O Si O Si Hf Hf Hf Hf Hf O O O O Hf O O Hf O Hf Hf Hf O O O O Hf O Hf O O O O O O O O O O O O O O O Hf Hf O Hf O Hf O O O Hf O Hf O O O O Hf O Hf O Hf Hf Hf O O O O O O O O O Hf O O O In In Th O Th O O O O O O O Th Th O In In O O", "tags": "1110111100111110000111101000101100000110110110000100000100101100011000012121212121222121221112221112222122112112122122121111221111112122122122111111111111111111111111", "positions_angstrom": [[2.696, 5.864, 12.242], [2.0, 7.708, 10.33], [2.194, 4.652, 9.844], [6.349, 4.383, 5.555], [6.923, 8.976, 9.054], [3.951, 6.825, 12.607], [2.294, 4.521, 11.46], [5.141, 6.507, 11.533], [3.03, 7.819, 5.908], [0.044, 4.913, 8.286], [0.06, 0.295, 9.755], [5.515, 3.593, 14.394], [7.91, 10.278, 11.112], [7.504, 7.602, 11.284], [2.29, 8.877, 11.48], [4.617, 9.996, 6.076], [5.6, 1.878, 5.562], [1.66, 4.864, 8.342], [2.139, 3.711, 7.31], [7.108, 7.812, 15.906], [4.371, 6.708, 14.131], [0.448, 2.774, 13.007], [2.46, 8.785, 9.163], [7.954, 4.515, 5.82], [6.55, 6.349, 10.75], [3.749, 8.804, 8.257], [10.024, 2.492, 7.241], [2.183, 3.877, 5.689], [6.475, 2.863, 9.712], [4.959, 3.397, 7.635], [3.375, 8.36, 12.518], [7.669, 3.431, 10.62], [3.728, 3.622, 5.259], [8.817, 10.15, 5.956], [9.662, 0.844, 5.224], [1.021, 2.878, 5.094], [1.15, 9.013, 8.254], [7.636, 2.637, 12.024], [6.364, 6.492, 9.139], [2.187, 6.271, 7.747], [9.832, 3.24, 14.128], [3.567, 1.921, 11.247], [5.723, 0.973, 8.034], [9.385, 8.522, 9.702], [2.908, 9.872, 10.315], [6.803, 7.678, 8.107], [1.872, 5.429, 5.28], [10.202, 9.527, 8.738], [5.679, 7.827, 6.938], [3.477, 3.461, 11.823], [5.149, 3.364, 6.007], [10.038, 2.383, 5.613], [9.385, 9.998, 7.457], [8.171, 4.303, 7.435], [5.798, 0.552, 6.452], [4.05, 1.986, 9.717], [9.48, 3.697, 8.183], [8.848, 3.365, 5.074], [0.862, 4.029, 12.059], [4.233, 8.568, 6.742], [7.929, 8.91, 10.342], [9.02, 3.29, 9.693], [7.244, 10.468, 6.072], [8.555, 5.945, 5.303], [9.135, 7.288, 6.022], [7.358, 4.986, 10.988], [5.303, 2.324, 8.789], [8.223, 7.359, 7.381], [0.26, 7.228, 6.2], [1.817, 6.752, 6.236], [8.934, 8.699, 5.221], [0.666, 0.608, 11.225], [1.1, 2.264, 23.072], [5.249, 5.738, 19.374], [3.694, 4.014, 21.987], [10.437, 9.104, 19.37], [8.943, 7.514, 21.964], [3.915, 3.993, 19.733], [2.578, 5.763, 21.692], [6.408, 7.546, 19.385], [7.823, 5.765, 21.679], [2.748, 3.946, 17.774], [5.065, 4.018, 23.461], [7.507, 11.008, 23.497], [6.359, 2.263, 23.083], [1.565, 9.428, 18.198], [3.695, 7.516, 21.984], [7.858, 4.01, 18.086], [8.941, 11.014, 21.963], [2.252, 4.012, 23.508], [1.23, 4.202, 19.265], [3.922, 10.971, 19.725], [6.706, 9.527, 17.706], [6.36, 5.764, 23.081], [10.31, 4.014, 23.439], [1.104, 5.762, 23.074], [9.561, 11.008, 19.772], [6.446, 4.064, 19.64], [1.23, 7.465, 19.817], [5.105, 2.27, 21.502], [5.105, 9.264, 21.5], [7.508, 7.514, 23.495], [2.25, 7.514, 23.501], [3.554, 4.052, 15.907], [7.824, 9.264, 21.676], [10.352, 2.268, 21.482], [6.518, 5.646, 17.672], [9.196, 4.12, 19.792], [10.352, 9.268, 21.484], [3.814, 5.828, 17.858], [9.375, 2.434, 17.894], [6.361, 9.262, 23.079], [7.743, 7.609, 17.842], [7.508, 4.015, 23.497], [1.104, 9.265, 23.072], [3.925, 7.469, 19.896], [3.693, 11.017, 21.984], [5.064, 11.017, 23.456], [8.599, 10.981, 16.143], [2.249, 11.015, 23.505], [6.738, 10.132, 15.613], [4.035, 9.014, 17.831], [5.335, 2.29, 19.359], [9.162, 7.462, 19.849], [10.311, 7.515, 23.438], [5.064, 7.516, 23.46], [3.966, 2.265, 17.767], [5.378, 9.343, 19.382], [9.762, 7.019, 14.424], [2.614, 7.569, 18.351], [1.119, 6.248, 17.566], [10.524, 5.886, 19.292], [8.941, 4.015, 21.964], [0.114, 2.508, 19.45], [2.576, 2.266, 21.689], [10.352, 5.762, 21.486], [2.225, 0.744, 15.924], [2.579, 9.268, 21.691], [5.102, 5.769, 21.501], [1.451, 1.648, 18.265], [10.308, 11.02, 23.438], [7.823, 2.264, 21.686], [1.999, 1.53, 11.179], [3.045, 10.842, 17.702], [9.087, 5.869, 17.771], [1.652, 2.259, 13.952], [7.124, 5.562, 13.937], [7.849, 7.473, 13.83], [7.61, 3.392, 14.062], [10.669, 1.666, 16.008], [4.895, 10.836, 15.954], [5.458, 5.486, 15.555], [8.244, 4.12, 16.039], [0.987, 3.683, 16.527], [1.012, 9.701, 12.038], [10.243, 1.534, 12.189], [6.727, 2.34, 17.825], [4.527, 1.156, 12.319], [6.89, 9.312, 13.73], [10.203, 5.433, 15.726], [3.976, 2.046, 14.756], [6.808, 1.366, 14.363], [6.682, 0.616, 12.454], [8.039, 11.135, 18.222], [6.483, 11.063, 19.736], [9.261, 8.941, 17.819]]}, "run_times": ["melt and quench of 2 cells with the learned potential PET-MAD, 64 runs (166 atoms): 2,127 to 7,478 s each on 4 vCPUs (AMD EPYC, Intel Xeon).", "r²SCAN relaxation, 128 runs (166 atoms): 109 to 1,569 s each on 16 vCPUs (AMD EPYC, Intel Xeon).", "HSE06 single point, 4 runs (166 atoms): 486 to 1,029 s each on 16 vCPUs (AMD EPYC, Intel Xeon)."]}